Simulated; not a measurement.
{"formula": "MgGaAlTeSe3", "space_group": "P1", "property": "relaxed structure and formation energy", "method": {"name": "r²SCAN+rVV10", "program": "dft", "known_error": "On compounds with a large volume per atom in our tests, it missed measured formation enthalpies by 0.06 eV per atom and volumes by 1.7% on average. Its competing phases and elements may have used any of our builds. Put on one zero, their energies agreed within 0.13 meV per atom in nine of ten, but about one magnetic run in fifty ended in another state."}, "notes": ["A learned potential took the relaxation's first steps, and DFT finished it. No distortion of lower symmetry was looked for, except any that an order of spins or orbitals brings, so the crystal may be unstable against one.", "The values with spin–orbit coupling rest on a further run, with no atom moved. All the others leave it out.", "The hull is built from a list of measured and predicted phases of these elements, in the same method. Most of those were relaxed by a learned potential and then loosely by DFT, which in a few left the potential's cell as it was.", "A label such as Se1 counts that element's sites, in the structure's order.", "Our list of phases has no other structure of this formula, so none was compared.", "The gap in r²SCAN+rVV10 is typically 20 to 30% too narrow, by our tests."], "structure": {"cell": {"a": 5.798, "b": 5.914, "c": 6.777, "alpha": 114.26, "beta": 114.51, "gamma": 91.06}, "sites": [["Mg", "1a", 0, 0, 0], ["Ga", "1a", 0.5276, 0.4895, 0.0132], ["Al", "1a", 0.7862, 0.2624, 0.5235], ["Te", "1a", 0.4071, 0.8624, 0.2974], ["Se", "1a", 0.1528, 0.1306, 0.7461], ["Se", "1a", 0.6255, 0.5963, 0.7429], ["Se", "1a", 0.9007, 0.3941, 0.2786]], "relaxed_in": "r²SCAN+rVV10", "before_relaxation": {"source": "a calculated one from the Open Quantum Materials Database", "space_group": "P1", "cell": {"a": 5.893, "b": 5.986, "c": 6.852, "alpha": 113.98, "beta": 114.28, "gamma": 91.4}, "sites": [["Mg", "1a", 0, 0, 0], ["Ga", "1a", 0.5234, 0.4881, 0.0087], ["Al", "1a", 0.7836, 0.2613, 0.5208], ["Te", "1a", 0.4055, 0.8619, 0.2945], ["Se", "1a", 0.1474, 0.1296, 0.7414], ["Se", "1a", 0.6269, 0.5959, 0.7393], ["Se", "1a", 0.8952, 0.3905, 0.2729]]}}, "values": {"formation_energy_eV_per_atom": -0.925, "energy_above_hull_meV_per_atom": 37, "cohesive_energy_eV_per_atom": 3.67, "band_gap_eV": 2.43, "gap_is_direct": false, "least_direct_gap_eV": 2.46, "density_g_per_cm3": 4.3, "volume_Å3_per_atom": 26.81, "magnetic_order": "none", "formation_energy_with_spin_orbit_eV_per_atom": -0.921, "band_gap_with_spin_orbit_eV": 2.35, "least_direct_gap_with_spin_orbit_eV": 2.35, "dimensions_of_bonding": 3, "is_polar": true, "nearest_neighbours_Å": {"Al–Se": 2.4, "Ga–Se": 2.42, "Mg–Se": 2.58, "Ga–Te": 2.6}, "neighbours": {"Mg": "3 Se (2 at 2.58 and 1 at 2.59 Å) and 1 Te at 2.79 Å [MgSe₃Te tetrahedron, angles 104 to 114°]", "Ga": "3 Se (1 at 2.42 and 2 at 2.43 Å) and 1 Te at 2.60 Å [GaSe₃Te tetrahedron, angles 105 to 113°]", "Al": "3 Se at 2.40 Å and 1 Te at 2.61 Å [AlSe₃Te tetrahedron, angles 103 to 119°]", "Te": "1 Ga at 2.60 Å, 1 Al at 2.61 Å and 1 Mg at 2.79 Å", "Se1, Se2 and Se3": "1 Al at 2.40 Å, 1 Ga at 2.42 to 2.43 Å and 1 Mg at 2.58 to 2.59 Å"}, "shortest_distances_of_other_pairs_Å": {"Mg–Al": 3.9, "Ga–Al": 3.95}, "lowest_mixture_of_other_formulas": [{"formula": "MgAl2Se4", "space_group": "I-4", "share_of_atoms": 0.5, "formation_energy_eV_per_atom": -1.151, "structure_is_by_analogy": true}, {"formula": "Ga2Te3", "space_group": "Cc", "share_of_atoms": 0.179, "formation_energy_eV_per_atom": -0.382, "structure_is_from": "the Materials Project"}, {"formula": "Ga2TeSe2", "space_group": "I4_1md", "share_of_atoms": 0.179, "formation_energy_eV_per_atom": -0.6, "structure_is_from": "the Materials Project"}, {"formula": "MgSe", "space_group": "Fm-3m", "share_of_atoms": 0.143, "formation_energy_eV_per_atom": -1.473, "structure_is_from": "the Materials Project"}], "energy_above_that_mixture_meV_per_atom": 37}, "notes_on_the_results": {"notes": ["Through its 1 Te and 3 Se, Mg shares corners with 4 Ga and 4 Al. Through its 1 Te and 3 Se, Ga shares corners with 4 Mg and 4 Al. Through its 1 Te and 3 Se, Al shares corners with 4 Mg and 4 Ga.", "The formation energy is relative to hcp Mg, α-Ga, fcc Al, trigonal Te and trigonal Se.", "No moments survive from a start with parallel spins.", "The band gap is indirect, from the zone-boundary point k = (0.5, −0.5, 0) to Γ. The least direct gap lies at Γ. Here k is in the reciprocal axes of the conventional cell."]}, "run_times": {"relaxation_and_ground_state": ["The learned potential PET-MAD, first guess at the structure, which DFT may not use (7 atoms): 10 s on 4 vCPUs (Intel Xeon).", "r²SCAN+rVV10 single point, 2 runs (7 atoms): 15 s (36 k-points) and 27 s (4×4×4 k-mesh, spin-polarised) on 4 vCPUs (AMD EPYC).", "r²SCAN+rVV10 single point (7 atoms, 252 k-points): 19 s on 16 vCPUs (AMD EPYC).", "r²SCAN+rVV10 relaxation (7 atoms, 4×4×4 k-mesh, 6 steps): 13 s on 16 vCPUs (AMD EPYC).", "r²SCAN+rVV10 single point with band energies (7 atoms, 4×4×4 k-mesh, bands at 197 k-points): 13 s on 16 vCPUs (AMD EPYC).", "r²SCAN+rVV10 single point with band energies (7 atoms, 4×4×4 k-mesh, bands at 29 k-points): 23 s on 4 vCPUs (AMD EPYC).", "r²SCAN+rVV10+SOC single point with band energies (7 atoms, 36 k-points, bands at 11 k-points): 13 s on 16 vCPUs (AMD EPYC).", "Together these used 20 vCPU-minutes."]}}